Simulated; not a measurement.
{"formula": "KCe2CuS4", "space_group": "Cmcm", "property": "effective masses", "method": {"name": "r²SCAN without spin–orbit coupling or phonons, as the bare bands' conductivity masses, averaged over each edge's carriers at 300 K", "program": "The DFT code and BoltzTraP2 26.3.1", "known_error": "We have no test on magnets or on bands as narrow as its holes', whose masses depend strongly on the functional, and whose real carriers often hop as small polarons."}, "notes": ["A carrier's mass is the harmonic mean over directions.", "The distance to the next band is the least at one k-point, among the states within 0.1 eV of the edge.", "The masses are averaged over magnetic domains.", "The moments are held in their order, which a real crystal may have lost at 300 K. Another order, even of nearly the same energy, can halve or double a heavy mass.", "Values are capped at 50 mₑ. A heavier mass is only rough, and the interpolation's noise can make it far too light.", "The remaining notes are on the crystal's structure and ground state.", "r²SCAN leaves the 4f electron of trivalent Ce at the Fermi level, which can make an insulator a metal. A partly filled 4f shell has several states in r²SCAN, and a calculation can end in one that is up to 0.1 eV per atom above the lowest.", "Beside the open 4f shell of trivalent Ce, Eu or Yb, the gap in r²SCAN usually opens at the 4f levels, and was 4 to 8 times too narrow in our tests on five oxides.", "r²SCAN can choose the wrong magnetic order, or give one to a crystal that really has none."], "caution": "Some of these results are doubtful; see the notes after them.", "values": {"electron_mass_mₑ": 1.0, "electron_masses_by_direction_mₑ": {"along a": 0.58, "along b": 1.1, "along c": 4.0}, "electron_density_of_states_mass_mₑ": 1.3, "effective_density_of_conduction_states_at_300_K_per_cm3": 3.6e+19, "distance_to_the_next_conduction_band_of_its_spin_eV": 0.0, "hole_mass_mₑ": "over 50", "hole_masses_by_direction_mₑ": {"along b": 33, "along a": "over 50", "along c": "over 50"}, "hole_density_of_states_mass_mₑ": 26, "effective_density_of_valence_states_at_300_K_per_cm3": 3.2e+21, "distance_to_the_next_valence_band_of_its_spin_eV": 0.0}, "structure": {"cell": {"a": 4.109, "b": 14.002, "c": 14.037}, "sites": [["K", "4c", 0, 0.1056, 0.25], ["Ce", "8f", 0, 0.3654, 0.0612], ["Cu", "4c", 0, 0.8357, 0.25], ["S", "4a", 0, 0, 0], ["S", "4c", 0, 0.4263, 0.25], ["S", "8f", 0, 0.2622, 0.6158]], "relaxed_in": "r²SCAN", "starting_structure": "a calculated one, made by putting other elements into a structure from the Materials Project or the Crystallography Open Database and relaxing it with the learned potential PET-OMat"}, "ground_state": {"method": "r²SCAN", "program": "dft", "energy_above_hull_meV_per_atom": 0, "magnetic_order": "antiferromagnetic", "kind_of_order_is_decided_in_this_method": false}, "notes_on_the_results": {"notes": ["Holes: 33.3 mₑ along b, 180 along a and 530 along c, with a harmonic mean of 80. Their density-of-states mass, with all bands and valleys, is 25.6 mₑ. At the edge's own wavevector, the next band of its spin lies 0.01 eV lower. Among the states within 0.1 eV of the edge, that vertical distance falls to zero.", "The gap of these bands, 0.33 eV, is well under HSE06's, 2.05, so their edges may be other states than the real ones, or have other shapes.", "The conduction band may be cerium's 4f, which r²SCAN misplaces.", "The magnetic cell is twice as large as the crystal's primitive cell. That folds the bands, so the next band can be the same one, brought from another wavevector.", "The remaining notes are on the crystal's structure and ground state.", "The magnetic order is undecided, since the lowest states are too close to rank with confidence.", "The gap depends on the order: in r²SCAN and on the same k-points, another state, with a net moment of 2.0 μB per formula unit, has a gap that is 0.12 eV narrower."]}, "run_times": {"this_property": ["r²SCAN single point with band energies, 6 runs (32 atoms, 48 k-points, spin-polarised): from 71 s (bands at 1 k-point) to 8.8 min (bands at 320 k-points) on 16 vCPUs (Intel Xeon), summing to 30 min.", "BoltzTraP2, band interpolation and Boltzmann transport (32 atoms, 12 bands, 356 irreducible k-points): 5 s on 4 vCPUs (AMD EPYC).", "Together these used 7.9 vCPU-hours."]}}